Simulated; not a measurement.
{"material": "amorphous Ge₁₄Sb₆Te₈₀", "family": "selector and phase-change alloys", "design": {"base": "Te", "second": "Sb", "second_percent": 6, "third": "Ge", "third_percent": 14, "fourth": null, "fourth_percent": 0}, "nominal_atomic_percent": {"Ge": 14.0, "Sb": 6.0, "Te": 80.0}, "method": "A learned potential (a NEP) cooled 6 melts of about 100 atoms (starting temperature 1200 K) at 0.7 K/ps, under 0.3 GPa, and another, PET-MAD, annealed them. r²SCAN+rVV10 then relaxed each glass's atoms and volume at 0 K. The melts were cooled under a load, which was chosen to bring six trial glasses near their measured densities. So fast a quench leaves more disorder than a real glass has, and the composition may really crystallise or unmix. VASP then calculated the cells in r²SCAN+rVV10 at one k-point, without spin. A cell counts as relaxed if no force is over 0.15 eV/Å. A learned potential proposes how the ions follow a strain or a field, and directions in which it slides are pinned. That can leave one cell's modulus a fifth too high. The moduli are Voigt's averages, an upper bound. Neighbours are counted within 0.4 Å of the sum of their covalent radii but not across four-membered rings, and their means are over the atoms. The mean bond length averages each kind of bond's median. The formation energy is from the elements' crystals and molecules, whose runs had their own cutoff and k-meshes, with no correction. The electrons' responses are plain r²SCAN's. The spectrum is of independent electrons on a finer mesh, with the empty bands raised by HSE06's shift. Tauc's line is fitted where α is 100,000 to 400,000 per cm. The index is at 1550 nm, from that spectrum alone. The index leaves out the defects' absorption, below the Tauc gap or under 0.25 eV in r²SCAN. A nearly gapless cell's index can be a fifth from the others'.", "check_against_measurements": {"summary": "Against measurements on chalcogenide films and glasses, this method's mean error, and its root-mean-square error in a change, were: density 3% low and 4% (32 cases, and 1 with no value); Young's modulus 14% low and 20% (32 cases); index 7% high and 11% (18 cases); dielectric constant κ 4% high and 24% (8 cases, and 2 with no value); Tauc gap 22% low and 29% (27 cases). Over amorphous materials of all sorts, they were 1% high and 2% for 50 bond lengths, and 1% high and 13% for 53 coordination numbers. Between like materials the Tauc gap did no better than predicting no change. There were too few cases to judge dielectric constant κ. No formation energy or thermal conductivity was compared.", "properties": {"density": {"bar": "met", "least_change_taken_as_resolved": "10%"}, "Young's modulus": {"bar": "missed, with an error in a change of 20%, against a bar of 13% and 44% for predicting no change", "least_change_taken_as_resolved": "22%"}, "refractive index": {"bar": "missed, with an error in a change of 11%, against a bar of 3.5% and 22% for predicting no change", "least_change_taken_as_resolved": "13%"}, "mean bond length": {"bar": "missed, with an error in a change of 2.7% among films, against a bar of 2% and 22% for predicting no change", "least_change_taken_as_resolved": "4%"}, "mean coordination number": {"bar": "missed, with an error in a change of 13% (15% among films), against a bar of 10% and 69% for predicting no change", "least_change_taken_as_resolved": "17%"}}, "failed": {"Tauc gap, between like materials": "an error in a change of 29%, against a bar of 9% and 24% for predicting no change"}}, "remarks": ["Tauc's line is fitted to the cells' mean r²SCAN spectrum of independent electrons, raised by that much, where α is 100,000 to 400,000 cm⁻¹."], "density_g_per_cm3": {"mean": 5.598, "standard_error": 0.024, "cells": 5}, "youngs_modulus_gpa": {"mean": 18.84, "standard_error": 0.934, "cells": 5}, "refractive_index": {"mean": 4.794, "standard_error": 0.109, "cells": 3}, "tauc_gap_ev": {"mean": 0.608, "standard_error": 0.04, "cells": 3}, "mean_coordination": {"mean": 2.492, "standard_error": 0.015, "cells": 5}, "mean_bond_length_angstrom": {"mean": 2.771, "standard_error": 0.005, "cells": 5}, "formation_energy_ev_per_atom": {"mean": 0.075, "standard_error": 0.002, "cells": 5}, "reuss_lower_bound_on_youngs_modulus_gpa": 16.306, "neighbours": {"Ge": {"Ge": {"number": 0.057, "median_distance_angstrom": 2.482}, "Te": {"number": 3.671, "median_distance_angstrom": 2.643}}, "Sb": {"Ge": {"number": 0.033, "median_distance_angstrom": 2.739}, "Te": {"number": 3.067, "median_distance_angstrom": 2.896}}, "Te": {"Ge": {"number": 0.642, "median_distance_angstrom": 2.643}, "Sb": {"number": 0.23, "median_distance_angstrom": 2.896}, "Te": {"number": 1.355, "median_distance_angstrom": 2.853}}}, "spectrum": {"note": "Near and below the gap it includes the defect states that so fast a quench leaves.", "photon_energy_ev": [0.1, 0.6, 1.1, 1.6, 2.1, 2.6, 3.1, 3.6], "epsilon_2": [0.0, 6.65, 9.674, 17.355, 20.618, 18.821, 15.344, 12.159]}, "notes_on_the_results": {"remarks": ["Cell 1 gave no response to a field. Its gap in r²SCAN is under 0.25 eV, which is too narrow for a finite field.", "Cell 2 gave no response to a field. Its gap in r²SCAN is under 0.25 eV, which is too narrow for a finite field.", "Cell 3 gave no response to a field. Its gap in r²SCAN is under 0.25 eV, which is too narrow for a finite field.", "Cell 4 gave no relaxation. The relaxation stalled.", "HSE06's highest filled and lowest empty levels at Γ, which may be a defect's, lie 0.43, 0.36, 0.50 eV apart in the cells. It puts the six levels on each side of the gap 0.29 eV further apart, on average, than r²SCAN does.", "The cells' own indices are 4.573, 4.926, 4.877, and those cells' mean density is 5.572 g/cm³.", "These cells' mean spectrum absorbs at the index's wavelength (α is about 40,000 cm⁻¹), so that figure is the real part."]}, "run_times": ["melt and quench on a learned NEP in LAMMPS, and an anneal on PET-MAD-S 1.6, 6 runs (100 atoms): 606 to 1,105 s each on 4 vCPUs (AMD EPYC, Intel Xeon).", "r²SCAN+rVV10 relaxation in VASP, 6 runs (100 atoms): 718 to 5,359 s each on 16 vCPUs (AMD EPYC, Intel Xeon).", "a step, with no result, 3 runs: 61 to 145 s each on 16 vCPUs (AMD EPYC, Intel Xeon).", "r²SCAN+rVV10 elastic constants in VASP, 5 runs (100 atoms): 1,335 to 2,289 s each on 16 vCPUs (AMD EPYC).", "HSE06 levels in VASP, 3 runs (100 atoms): 166 to 254 s each on 16 vCPUs (AMD EPYC, Intel Xeon).", "r²SCAN optical spectrum in VASP, 3 runs (100 atoms): 735 to 1,233 s each on 16 vCPUs (AMD EPYC)."]}